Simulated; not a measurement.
{"formula": "CsCdRhBr6", "space_group": "P312", "property": "spin–orbit splittings at the band edges", "method": {"name": "r²SCAN with spin–orbit coupling", "program": "dft", "known_error": "In our tests on 11 semiconductors with no atom heavier than tellurium, r²SCAN's split-off energies were typically 5% under the measured ones (in Carrier and Wei, arXiv:cond-mat/0403409), while its gaps are usually too narrow, and its spin splittings have had only one test against measurement (Sakano et al., arXiv:1205.3005)."}, "notes": ["The bands, and so the gap, were made self-consistent with spin–orbit coupling, with no atom moved.", "Coordinates of k are in the reciprocal axes of the conventional cell.", "The remaining notes are on the crystal's structure and ground state.", "In our tests on compounds of Rh, Ir, Pd, Pt or Au with oxygen or a halogen, the gap in r²SCAN+rVV10 was typically 30 to 50% narrower than HSE06's, which may itself be too wide."], "structure": {"cell": {"a": 6.788, "c": 8.079}, "sites": [["Cs", "1a", 0, 0, 0], ["Cd", "1d", "1/3", "2/3", 0.5], ["Rh", "1f", "2/3", "1/3", 0.5], ["Br", "6l", 0.3749, 0.0304, 0.6811]], "relaxed_in": "r²SCAN+rVV10", "starting_structure": "a calculated one from the Alexandria database"}, "values": {"r²SCAN_gap_without_the_coupling_eV": 2.05, "r²SCAN_gap_with_the_coupling_eV": 2.0, "valence_top_at": "M", "conduction_bottom_at": "near k = (0.42, −0.21, 0.33)", "valence_spin_splitting_meV": 0, "valence_spin_splitting_coefficient_α_eV_Å": "under 0.05", "conduction_spin_splitting_meV": 12}, "ground_state": {"method": "r²SCAN+rVV10", "program": "dft", "energy_above_hull_meV_per_atom": 64, "magnetic_order": "none"}, "notes_on_the_results": {"notes": ["Without the coupling, neither edge is a threefold level that lies clear of the other bands, so no split-off energy is given.", "Spins at the valence edge: the band's two branches lie within 1 meV of each other. Near M they have no splitting that is linear in k, or one with a coefficient under 0.05 eV Å. The fit gives about 0.037, which is too small to be resolved here.", "Spins at the conduction edge: the band's two branches lie 12 meV apart. The edge is a valley away from the k-points at which time reversal makes them meet, so it has no linear coefficient."]}, "run_times": {"this_property": ["r²SCAN single point, 2 runs (9 atoms): 11 s (48 k-points) and 24 s (150 k-points) on 4 vCPUs (Intel Xeon).", "r²SCAN single point with band energies, 4 runs (9 atoms, 48 k-points): from 16 s (bands at 21 k-points) to 35 s (bands at 45 k-points) on 4 vCPUs (Intel Xeon), summing to 98 s.", "r²SCAN+SOC single point with band energies (9 atoms, 48 k-points, with a search for the band edges over many further k-points): 18 s on 16 vCPUs (AMD EPYC).", "Together these used 14 vCPU-minutes."]}}